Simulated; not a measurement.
{"formula": "TaOs3Be8", "space_group": "P3m1", "property": "electric field gradients and quadrupole couplings", "method": {"name": "r²SCAN", "program": "dft", "known_error": "These runs use's own PAW data, which differ from the ground state's."}, "notes": ["The gradients are for atoms at rest. Vzz is the tensor's principal value of largest size. A coupling is the size of eQVzz/h, for the isotope's tabulated quadrupole moment Q (Stone, IAEA, INDC(NDS)-0833, 2021). A site's number counts its element's sites in the structure's order.", "Spin–orbit coupling is left out, which can move the gradients at and beside Ta and Os. In our tests it moved some heavy elements' by next to nothing, and Bi's in Bi₂Se₃ by over half."], "caution": "Some of these results are doubtful; see the notes after them.", "structure": {"cell": {"a": 4.382, "c": 7.175}, "sites": [["Ta", "1a", 0, 0, 0], ["Os", "1a", 0, 0, 0.3689], ["Os", "1b", "1/3", "2/3", 0.4973], ["Os", "1b", "1/3", "2/3", 0.8839], ["Be", "1c", "2/3", "1/3", 0.4403], ["Be", "1c", "2/3", "1/3", 0.9323], ["Be", "3d", 0.4962, 0.5038, 0.1988], ["Be", "3d", 0.8348, 0.1652, 0.6783]], "relaxed_in": "r²SCAN", "starting_structure": "a calculated one from the Alexandria database"}, "values": {"sites": {"Ta": {"Vzz_1e21_V_per_m2": -6.62, "asymmetry": 0.0, "isotope": "181Ta", "quadrupole_coupling_size_MHz": 508, "highest_NQR_line_MHz": 109}, "Os1": {"Vzz_1e21_V_per_m2": -5.83, "asymmetry": 0.0, "Vzz_axis": "along c (towards a neighbouring Ta)", "isotope": "189Os", "quadrupole_coupling_size_MHz": 121, "highest_NQR_line_MHz": 60.6}, "Os2": {"Vzz_1e21_V_per_m2": -10.2, "asymmetry": 0.0, "Vzz_axis": "along c", "isotope": "189Os", "quadrupole_coupling_size_MHz": 212, "highest_NQR_line_MHz": 106}, "Os3": {"Vzz_1e21_V_per_m2": 5.52, "asymmetry": 0.0, "Vzz_axis": "along c (towards a neighbouring Os)", "isotope": "189Os", "quadrupole_coupling_size_MHz": 115, "highest_NQR_line_MHz": 57.4}, "Be1": {"Vzz_1e21_V_per_m2": 0.02}, "Be2": {"Vzz_1e21_V_per_m2": 0.17, "asymmetry": 0.0, "isotope": "9Be", "quadrupole_coupling_size_MHz": 0.22, "highest_NQR_line_MHz": 0.11}, "Be3": {"Vzz_1e21_V_per_m2": -0.06, "asymmetry": 0.87, "isotope": "9Be", "quadrupole_coupling_size_MHz": 0.073, "highest_NQR_line_MHz": 0.041}, "Be4": {"Vzz_1e21_V_per_m2": -0.08, "asymmetry": 0.48, "isotope": "9Be", "quadrupole_coupling_size_MHz": 0.109, "highest_NQR_line_MHz": 0.056}}}, "ground_state": {"method": "r²SCAN", "program": "dft", "energy_above_hull_meV_per_atom": 0, "magnetic_order": "none"}, "notes_on_the_results": {"notes": ["By Löwdin's projections in the DFT code, Os1's d orbitals hold 6.81 electrons, and dxy + dx²−y² − (dxz + dyz)/2 − dz² is −0.08, with z along the axis of Vzz; Os2's d orbitals hold 6.85 electrons, and dxy + dx²−y² − (dxz + dyz)/2 − dz² is −0.18, with z along the axis of Vzz; Os3's d orbitals hold 6.80 electrons, and dxy + dx²−y² − (dxz + dyz)/2 − dz² is +0.03, with z along the axis of Vzz. These counts move charge from anions to cations, so they compare only between sites with like neighbours, and to about 0.03 electron. A positive imbalance makes Vzz more positive, but uneven p orbitals, which aren't counted, often outweigh it.", "At Ta, Be1, Be2, Be3 and Be4, a coarser mesh of k-points may change the gradient by up to a quarter, or by 0.04 × 10²¹ V/m² where it is small.", "We haven't compared a gradient at Os1, Os2 and Os3 with measurement, so the known error doesn't cover it.", "At Be1 the asymmetry comes out as 0.00, and 9Be's coupling and highest NQR line as 0.019 and 0.01 MHz. Only Vzz is given as a value, and it shows only that the gradient is near zero, since in a metal so small a one may be mostly the k-mesh's noise.", "Where the asymmetry is near 1, Vzz's sign and axis say little."]}, "run_times": {"this_property": ["r²SCAN single point with electric field gradients (12 atoms, 1,944 k-points): 77 s on 4 vCPUs (Intel Xeon).", "r²SCAN single point with electric field gradients on a coarser k-mesh as a check (12 atoms, 847 k-points): 20 s on 4 vCPUs (Intel Xeon).", "r²SCAN single point (12 atoms, 847 k-points): 35 s on 4 vCPUs (Intel Xeon).", "Together these used 8.8 vCPU-minutes."]}}